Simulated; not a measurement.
{"formula": "AgInSeS", "space_group": "Cc", "property": "point defect", "of": {"defect": "Mn on In's site"}, "method": {"name": "DD-RSH-CAM supercell at one k-point, with the atoms held where r²SCAN+rVV10 left them after a search in PBEsol, and corrected for its size", "program": "VASP 6.6.1, with our DFT code for the band gap and the permittivities, and pydefect 0.10.1 for the correction", "known_error": "Only four levels of V to Ni in semiconductors were checked, which were 0.5 eV from measured ones on average and up to 1.2."}, "notes": ["Charges from +4 to −4 were calculated, in a supercell of 48 atoms whose images lie 11.1 Å apart. There, at one mean-value k-point, away from Γ, VASP relaxed 48 defect structures with PBEsol, and then, with r²SCAN+rVV10, the best at each charge that the defect held. A relaxation stops, often at its first step in the second functional, once it is predicted to gain under 4 meV more in the first or 8 meV in the second, and that gain is counted. One that runs out of steps may have up to 50 meV left. The size correction (after Kumagai and Oba) uses a static permittivity of 10.2 to 11.0 by axis.", "VASP then ran DD-RSH-CAM on four of the defect's structures and on the perfect cell, with the atoms held. Those are the states that were stable in r²SCAN or might become so, and the hybrid hasn't tested any other charge. The valence-band top is the perfect cell's highest level, moved by r²SCAN's step from its k-point to the true top, and the gap of 1.6 eV is DD-RSH-CAM's by our DFT code. DD-RSH-CAM's share of exact exchange falls from 100% at short range to 14% at long range, which is the inverse of the crystal's electronic permittivity, and is half way between at 0.4 Å.", "The remaining notes are on the crystal's structure and ground state.", "r²SCAN+rVV10 puts Cu's and Ag's filled d levels too high, so such a compound's gap is typically 0.6 to 1.1 eV too narrow, and can close."], "caution": "Some of these results are doubtful; see the notes after them.", "structure": {"cell": {"a": 8.453, "b": 8.481, "c": 7.111, "beta": 126.01}, "sites": [["Ag", "4a", 0, 0.1519, 0], ["In", "4a", 0.0113, 0.3753, 0.504], ["Se", "4a", 0.1328, 0.1187, 0.746], ["S", "4a", 0.1329, 0.3884, 0.2602]], "relaxed_in": "r²SCAN+rVV10", "starting_structure": "a calculated one from the Open Quantum Materials Database"}, "values": {"stable_charges": null, "transition_levels": null}, "ground_state": {"method": "r²SCAN+rVV10", "program": "our DFT code", "energy_above_hull_meV_per_atom": 5, "magnetic_order": "none"}, "notes_on_the_results": {"notes": ["Its levels in DD-RSH-CAM aren't settled, since at a charge of 0 a carrier has a wide orbital, which in so small a cell gains up to 0.2 eV too much by exchange with itself.", "Counting from the valence-band top, the study from r²SCAN+rVV10's energies, in HSE06's gap of 1.2 eV, has (0/−1) at 0.58 eV. That puts (0/−1) 0.64 eV below HSE06's conduction-band bottom. Not all of that study's levels are settled.", "These further numbers aren't settled. By DD-RSH-CAM's own states, at +2, +1, 0 and −1, (0/−1) lies 0.29 eV above the valence-band top. The energy of so spread a hole depends on the cell. At its one k-point, the perfect crystal's highest filled level lies 0.24 eV below the valence-band top, and the hole gains up to 0.23 eV by exchange with itself."]}, "run_times": {"this_property": ["Our DFT code, r²SCAN DFPT permittivity and Born charges with their ground state (8 atoms, 200 k-points, further k-points of its own for the field's response): 95 s on 16 vCPUs (AMD EPYC).", "Our DFT code, RPA@r²SCAN dielectric matrix at one q-point with its ground state (8 atoms, 4 k-points, 860 empty bands, 150 eV screening cutoff): 26 s on 16 vCPUs (AMD EPYC).", "Our DFT code, DD-RSH-CAM single point (8 atoms, 75 k-points): 84 s on 16 vCPUs (AMD EPYC).", "Our DFT code, DD-RSH-CAM's screened stand-in single point with band energies (8 atoms, 75 k-points, bands at 1 k-point): 1.9 min on 16 vCPUs (AMD EPYC).", "Our DFT code, r²SCAN single point, 2 runs (8 atoms): 11 s (48 k-points) and 23 s (200 k-points) on 4 vCPUs (AMD EPYC).", "Our DFT code, r²SCAN single point with band energies (8 atoms, 120 k-points, bands at 172 k-points): 20 s on 16 vCPUs (AMD EPYC).", "Our DFT code, r²SCAN single point with band energies, 2 runs (8 atoms): 12 s (100 k-points, bands at 4 k-points) and 19 s (120 k-points, bands at 5 k-points) on 4 vCPUs (AMD EPYC).", "Our DFT code, HSE06 single point with band energies (8 atoms, 75 k-points, bands at 1 k-point): 78 s on 16 vCPUs (AMD EPYC).", "Our DFT code, r²SCAN DFPT Γ-point phonons, permittivity and Born charges with their ground state (8 atoms, 200 k-points, further k-points of its own for the field's response): 2.6 min on 16 vCPUs (AMD EPYC).", "pydefect, finite-size charge corrections, 51 runs: 2 to 4 s each on 4 vCPUs, summing to 2.1 min.", "Its runs, timed or not, include those on the perfect crystal, and the semilocal search for the defect's structures."]}}